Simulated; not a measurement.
{"formula": "CaSb2", "space_group": "P2_1/m", "property": "surface energy and work function", "of": {"face": "(1 0 -1)", "terminations": ["Sb, with Sb at 0.90 Å beneath it as cut", "Sb, with Ca at 0.32 Å beneath it as cut"]}, "method": {"name": "r²SCAN+rVV10 on a slab", "program": "dft", "known_error": "In our r²SCAN tests, work functions were 0.2 eV too low on average and up to 0.7 (37 faces of 16 crystals), and five elements' mean surface energies within 21% of measurement; compounds' are untested."}, "notes": ["The surface stress is rough: in our test on one face of a metal, it went from 0.8 to 1.9 N/m with the mesh and the thickness.", "The slab's two sides differ, so its energy and stress are their means, and any pair of numbers is in the order of the terminations.", "The slab is bare and stoichiometric. A learned potential (PET-OMat) chose its cut and starting positions, from which r²SCAN+rVV10 relaxed it, with its middle held. A reconstruction may have been missed, and no other thickness was tried.", "The values leave out spin–orbit coupling."], "structure": {"cell": {"a": 4.724, "b": 4.187, "c": 9.069, "beta": 106.37}, "sites": [["Ca", "2e", 0.0635, 0.25, 0.2148], ["Sb", "2e", 0.4825, 0.25, 0.8843], ["Sb", "2e", 0.7038, 0.25, 0.4824]], "relaxed_in": "r²SCAN+rVV10", "starting_structure": "a calculated one from the Materials Project", "slab": {"atoms": 24, "thickness_A": 18.3, "surface_cell": {"a": 4.19, "b": 8.97, "gamma": 90.0}}}, "values": {"mean_surface_energy_J_per_m2": 0.82, "work_function_eV": [4.53, 3.52], "mean_tensile_surface_stress_averaged_over_directions_N_per_m": 0.3, "outer_atoms_move_out_from_slab_middle_A": [{"Sb": -0.14}, {"Sb": 0.05}]}, "ground_state": {"method": "r²SCAN+rVV10", "program": "dft", "energy_above_hull_meV_per_atom": 0, "magnetic_order": "none"}, "notes_on_the_results": {"notes": ["The cut breaks 18.6 Ca–Sb (3.25 to 3.45 Å) bonds per nm², besides 5.3 Sb–Sb (3.44 Å) contacts, for the two new faces together.", "Another cut of this face gives 0.8 J/m²."]}, "run_times": {"this_property": ["The learned potential PET-OMat, first guess at the structure, which DFT may not use (6 atoms): 9 s on 4 vCPUs (AMD EPYC).", "The learned potential PET-OMat, screening and relaxations of candidate slabs, 3 runs (at most 112 atoms): from 53 s (1 face) to 3.0 min (14 faces) on 16 vCPUs (AMD EPYC), summing to 4.8 min.", "r²SCAN+rVV10 relaxation in a fixed cell, 5 runs (cell with vacuum): from 23 s (12 atoms, 72 k-points, 7 steps) to 87 s (24 atoms, 36 k-points, 7 steps) on 16 vCPUs (AMD EPYC), summing to 4.8 min.", "r²SCAN+rVV10 single point, 9 runs: from 13 s (6 atoms, 1,170 k-points) to 78 s (24 atoms, 81 k-points, cell with vacuum) on 16 vCPUs (AMD EPYC), summing to 5.1 min.", "Together these used 3.9 vCPU-hours.", "These runs were for 5 cuts of its faces together."]}}